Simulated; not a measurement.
{"formula": "SrLaAgSe2S", "space_group": "Cmcm", "property": "self-trapping of a carrier as a small polaron", "of": {"carrier": "electron"}, "method": {"name": "r²SCAN+rVV10 supercell at one k-point, searched from several distortions in PBEsol, with the carrier's self-interaction avoided by taking its energy from an orbital of the distorted, neutral cell and its forces from a run with a twentieth of it", "program": "VASP 6.6.1, with our DFT code for the permittivities", "known_error": "In 34 cases in oxides and halides, of which only three were free holes, it agreed with measurement on whether a carrier traps itself."}, "notes": ["Only a few of the crystal's bonds and sites were distorted, so a trap elsewhere isn't ruled out.", "The remaining notes are on the crystal's structure and ground state.", "r²SCAN+rVV10 puts Cu's and Ag's filled d levels too high, so such a compound's gap is typically 0.6 to 1.1 eV too narrow, and can close."], "values": {"trapping_energy_eV": 0.0}, "structure": {"cell": {"a": 4.251, "b": 13.63, "c": 10.77}, "sites": [["Ag", "4c", 0, 0.4772, 0.25], ["Sr", "4c", 0, 0.7426, 0.25], ["La", "4a", 0, 0, 0], ["Se", "8f", 0, 0.352, 0.065], ["S", "4c", 0, 0.0852, 0.25]], "relaxed_in": "r²SCAN+rVV10", "starting_structure": "a calculated one from the Open Quantum Materials Database"}, "ground_state": {"method": "r²SCAN+rVV10", "program": "our DFT code", "energy_above_hull_meV_per_atom": 26, "magnetic_order": "none"}, "notes_on_the_results": {"notes": ["The supercell has 60 atoms, and its images lie 10.8 Å apart. In that cell, at one mean-value k-point, away from Γ, VASP relaxed two starting distortions with PBEsol, in which none bound the electron, and then the likeliest of them with r²SCAN+rVV10. In r²SCAN+rVV10, at that k-point, the undistorted cell's lowest empty orbital is 64% on La, 14% on Se, 11% on Sr and 9% on Ag, counting only what lies within spheres about the atoms, which would miss much of it if it is s-like.", "No self-trapped electron was found. From the likeliest starting structure it spread too far to count as localised in both functionals, even when the forces that it exerts on the atoms were artificially increased. So the trapping energy is given as 0. A large polaron, wider than the cell, isn't ruled out.", "A starting distortion around a single atom was calculated for La, and for no other element. Much of the conduction-band bottom lies on La, whose 4f levels r²SCAN+rVV10 puts too low, so the result is less certain than usual."]}, "run_times": {"this_property": ["Our DFT code, r²SCAN single point, 2 runs (12 atoms): 12 s (48 k-points) and 20 s (144 k-points) on 4 vCPUs (AMD EPYC).", "Our DFT code, r²SCAN single point with band energies, 2 runs (12 atoms, 48 k-points): 16 s (bands at 16 k-points) and 19 s (bands at 52 k-points) on 4 vCPUs (AMD EPYC).", "Our DFT code, r²SCAN DFPT Γ-point phonons, permittivity and Born charges with their ground state (12 atoms, 81 k-points, further k-points of its own for the field's response): 72 s on 16 vCPUs (AMD EPYC).", "pydefect, finite-size charge corrections: 2 s on 4 vCPUs (AMD EPYC)."]}}